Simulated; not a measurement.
{"material": "ScRh₃ on AlN(000-1)", "family": "contacts to nitride semiconductors", "design": {"semiconductor": "AlN", "face": "(000-1)", "contact": "ScRh3"}, "name": "ScRh₃ on AlN(000-1)", "semiconductor": "AlN", "semiconductor_face": "(000-1)", "contact": "ScRh3", "contact_structure": "relaxed from COD 2310176", "contact_space_group": "Pm-3m", "spin": "none, so any magnetic order is left out", "terminating_element": null, "segregated_element": null, "method": "Periodic cells of alternating semiconductor and contact, each with two interfaces and its own orientation of the contact, which takes the strain. The learned potential PET-MAD chose each cell's endings and arrangement. Our DFT code then relaxed all but the semiconductor's middle in r²SCAN (PAW, 480 eV). A barrier joins r²SCAN's Fermi level to the bulk's HSE06 band edges through the electrostatic potential in that middle, with spin–orbit coupling in the valence edge. It is the named face's, and the interface energy is the mean of that face's and the opposite one's. The interface energy is against the bulk semiconductor and the strained contact, whose strain energy is the learned potential's, at the chemical potentials given, which are in the middle of any range that is left free, and against the pure element for any added atoms. That with no reservoir has each cell at the potentials that favour it least, of those that the two crystals allow. A relaxation has settled once its forces are under 0.12 eV/Å and the next step promises under 0.03 eV, or once they are under 0.35 eV/Å and two steps have gained under 0.03 eV.", "check_against_measurements": {"summary": "This method failed its comparison with measurements on such contacts. Against published electron barriers of 13 contacts on GaN and AlN, it was 1.16 eV off (root mean square), though studies of n-type and p-type layers differ by more than that among themselves. Within one study, the difference between two contacts was 1.00 eV off, which is worse than the 0.42 eV of predicting none. AlGaN₂, BN, most compounds and interface energies are unchecked. That comparison came before the search was made to favour stoichiometric faces, and a rerun of most of its cases was still worse than predicting none. The calculated gaps of GaN and AlN are 3.15 and 5.61 eV, against a measured 3.43 (Liu et al., MRS Proceedings) and 6.02 (Physical Review B 82, 075208, 2010). So these values are this method's, and aren't known to be a real contact's.", "properties": {}}, "notes": ["on this polar face the barrier is rough, as the potential's slope in the semiconductor's middle is followed in a straight line to the face", "every interface is clean and at 0 K; the search lets the outer 3 to 4 Å of each crystal mix, which for a reactive metal can take up most or all of the contact, as that may be only 11 Å thick", "the search is short and can miss the lowest arrangement, and the barriers have no image lowering or band bending", "the k-mesh is shifted to leave out the zone's centre, so states at a band's very edge aren't sampled; a negative barrier means that the Fermi level lies in the band, and its size is rough", "VASP supplied the band edges' small steps from the k-mesh to the true extrema, and the spin–orbit shift", "in choosing the cells, any more or less N than a stoichiometric face has was priced at whichever end of the semiconductor's range of chemical potentials favours it least", "the search could add or remove outer atoms, so the element that meets the contact needn't be the one that usually ends this face"], "electron_barrier_eV": 1.34, "hole_barrier_eV": 4.27, "hse06_band_gap_eV": 5.61, "interface_energy_J_per_m2": 1.65, "interface_energy_with_no_reservoir_J_per_m2": 2.46, "values_are": "means over the cells", "cells_without_a_result": 0, "barrier_standard_error_eV": 0.19, "barrier_standard_error_is": "from the 0.27 eV by which such a contact's cells usually scatter", "chemical_potentials_against_the_elements_eV": {"Al": -1.63, "N": -1.63, "Sc": -1.31, "Rh": -0.44}, "cells": [{"contact_face": "(111)", "contact_strains_percent": [-2.4, -2.4], "area_angstrom2": 25.1, "formula": "Al27N27Rh16Sc7", "electron_barrier_eV": 1.47, "hole_barrier_eV": 4.14, "interface_energy_J_per_m2": 1.73, "rough_electron_barrier_at_the_opposite_face_eV": 3.19, "k_mesh": [6, 6, 1], "largest_force_eV_per_angstrom": 0.1, "relaxation_settled": true, "thickest_mixed_layer_angstrom": 0.0, "contact_atoms": 23, "contact_atoms_over_3.6_angstrom_from_the_semiconductors": 16, "structure_from_the_learned_potential": {"lattice_angstrom": [[4.659, 2.69, 0.0], [-4.659, 2.69, 0.0], [-1.01, 0.816, 36.277]], "species": ["Sc", "Rh", "Rh", "Rh", "Sc", "Rh", "Rh", "Rh", "Al", "Al", "Al", "N", "N", "N", "Al", "Al", "Al", "N", "N", "N", "Al", "Al", "Al", "N", "N", "N", "Al", "Al", "Al", "N", "N", "N", "Al", "Al", "Al", "N", "N", "N", "Al", "Al", "Al", "N", "N", "N", "Al", "Al", "Al", "N", "N", "N", "Al", "Al", "Al", "N", "N", "N", "Al", "Al", "Al", "N", "N", "N", "Sc", "Sc", "Rh", "Rh", "Rh", "Rh", "Sc", "Rh", "Sc", "Rh", "Rh", "Rh", "Sc", "Rh", "Rh"], "cartesian_positions_angstrom": [[0.004, 3.583, -15.038], [2.321, 2.244, -14.993], [0.005, 0.874, -14.989], [-2.309, 2.243, -14.996], [1.556, 0.895, -12.704], [-0.773, 2.274, -12.689], [-0.741, 4.906, -12.689], [1.525, 3.567, -12.693], [-0.054, 5.34, -10.276], [-1.49, 2.661, -10.275], [1.548, 2.757, -10.277], [1.554, 0.895, -9.807], [3.106, 3.585, -9.622], [0.001, 3.586, -9.596], [1.552, 0.896, -7.797], [-1.553, 0.897, -7.73], [0.001, 3.586, -7.716], [0.013, 0.01, -7.175], [1.556, 2.671, -7.175], [-1.57, 2.696, -7.176], [-1.56, 2.692, -5.266], [0.007, 0.005, -5.266], [1.555, 2.682, -5.266], [1.553, 0.896, -4.674], [-1.553, 0.896, -4.688], [-0.0, 3.586, -4.691], [1.553, 0.897, -2.781], [-1.553, 0.897, -2.781], [0.0, 3.586, -2.781], [-1.553, 2.69, -2.193], [0.0, 0.0, -2.193], [1.553, 2.69, -2.193], [-1.553, 2.69, -0.294], [0.0, 0.0, -0.294], [1.553, 2.69, -0.294], [1.553, 0.897, 0.294], [-1.553, 0.897, 0.294], [0.0, 3.586, 0.294], [1.553, 0.897, 2.193], [-1.553, 0.897, 2.193], [0.0, 3.586, 2.193], [-1.553, 2.69, 2.781], [0.0, 0.0, 2.781], [1.553, 2.69, 2.781], [-1.552, 2.69, 4.664], [0.002, 0.002, 4.664], [1.553, 2.691, 4.665], [1.555, 0.897, 5.289], [-1.553, 0.896, 5.287], [-0.001, 3.589, 5.288], [3.103, 3.582, 7.158], [-0.001, 3.593, 7.158], [-3.103, 3.586, 7.16], [1.542, 2.688, 7.79], [-1.545, 2.682, 7.796], [0.002, 0.01, 7.797], [1.502, 2.685, 9.651], [-1.493, 2.642, 9.653], [0.021, 0.04, 9.663], [-3.017, 3.562, 10.322], [-0.012, 3.644, 10.356], [3.057, 3.538, 10.357], [-1.54, 4.512, 11.894], [1.634, 4.421, 12.091], [0.487, 1.517, 12.17], [1.316, 2.997, 14.249], [-3.336, 3.051, 14.373], [-1.055, 1.703, 14.197], [-0.957, 4.385, 14.701], [-1.8, 3.039, 16.742], [0.526, 1.719, 16.652], [0.575, 4.403, 16.748], [2.859, 3.075, 16.723], [-0.219, 0.361, 18.98], [-2.553, 1.708, 19.028], [2.097, 1.715, 18.98], [-0.228, 3.041, 18.994]]}, "structure_relaxed_in_r2scan": {"lattice_angstrom": [[4.659, 2.69, 0.0], [-4.659, 2.69, 0.0], [-0.952, 0.764, 36.353]], "species": ["Sc", "Rh", "Rh", "Rh", "Sc", "Rh", "Rh", "Rh", "Al", "Al", "Al", "N", "N", "N", "Al", "Al", "Al", "N", "N", "N", "Al", "Al", "Al", "N", "N", "N", "Al", "Al", "Al", "N", "N", "N", "Al", "Al", "Al", "N", "N", "N", "Al", "Al", "Al", "N", "N", "N", "Al", "Al", "Al", "N", "N", "N", "Al", "Al", "Al", "N", "N", "N", "Al", "Al", "Al", "N", "N", "N", "Sc", "Sc", "Rh", "Rh", "Rh", "Rh", "Sc", "Rh", "Sc", "Rh", "Rh", "Rh", "Sc", "Rh", "Rh"], "cartesian_positions_angstrom": [[0.018, 3.579, -15.027], [2.34, 2.233, -15.0], [0.014, 0.88, -15.007], [-2.308, 2.24, -15.012], [1.558, 0.892, -12.744], [-0.792, 2.253, -12.709], [-0.732, 4.914, -12.7], [1.536, 3.55, -12.703], [-0.06, 5.331, -10.301], [-1.48, 2.666, -10.305], [1.54, 2.763, -10.298], [1.552, 0.895, -9.806], [3.105, 3.588, -9.627], [0.001, 3.586, -9.584], [1.554, 0.897, -7.826], [-1.553, 0.896, -7.752], [-0.001, 3.587, -7.728], [0.015, 0.014, -7.168], [1.556, 2.672, -7.169], [-1.571, 2.694, -7.168], [-1.562, 2.692, -5.275], [0.007, 0.006, -5.275], [1.556, 2.68, -5.275], [1.553, 0.896, -4.664], [-1.553, 0.897, -4.678], [0.0, 3.586, -4.682], [1.553, 0.897, -2.781], [-1.553, 0.897, -2.781], [0.0, 3.586, -2.781], [-1.553, 2.69, -2.193], [0.0, 0.0, -2.193], [1.553, 2.69, -2.193], [-1.553, 2.69, -0.294], [0.0, 0.0, -0.294], [1.553, 2.69, -0.294], [1.553, 0.897, 0.294], [-1.553, 0.897, 0.294], [0.0, 3.586, 0.294], [1.553, 0.897, 2.193], [-1.553, 0.897, 2.193], [0.0, 3.586, 2.193], [-1.553, 2.69, 2.781], [0.0, 0.0, 2.781], [1.553, 2.69, 2.781], [-1.551, 2.69, 4.676], [0.002, 0.001, 4.675], [1.553, 2.689, 4.676], [1.556, 0.896, 5.277], [-1.553, 0.895, 5.273], [0.001, 3.589, 5.276], [3.103, 3.58, 7.165], [0.001, 3.594, 7.169], [-3.101, 3.587, 7.171], [1.545, 2.69, 7.764], [-1.544, 2.679, 7.759], [0.002, 0.012, 7.767], [1.504, 2.687, 9.66], [-1.506, 2.641, 9.641], [0.035, 0.036, 9.661], [-3.026, 3.57, 10.247], [-0.019, 3.633, 10.287], [3.066, 3.543, 10.31], [-1.452, 4.542, 11.872], [1.687, 4.354, 12.189], [0.693, 1.38, 12.243], [1.382, 2.948, 14.331], [-3.25, 2.968, 14.499], [-0.94, 1.604, 14.214], [-0.904, 4.307, 14.783], [-1.735, 2.99, 16.84], [0.589, 1.665, 16.722], [0.626, 4.35, 16.831], [2.914, 3.03, 16.785], [-0.152, 0.31, 19.055], [-2.487, 1.652, 19.09], [2.173, 1.664, 19.064], [-0.155, 2.987, 19.076]]}}, {"contact_face": "(100)", "contact_strains_percent": [-2.4, -6.0], "area_angstrom2": 41.8, "formula": "Al45N45Rh28Sc13", "electron_barrier_eV": 1.21, "hole_barrier_eV": 4.4, "interface_energy_J_per_m2": 1.57, "rough_electron_barrier_at_the_opposite_face_eV": 3.21, "k_mesh": [6, 4, 1], "largest_force_eV_per_angstrom": 0.051, "relaxation_settled": true, "thickest_mixed_layer_angstrom": 0.0, "contact_atoms": 41, "contact_atoms_over_3.6_angstrom_from_the_semiconductors": 30, "structure_from_the_learned_potential": {"lattice_angstrom": [[4.659, 2.69, 0.0], [-6.212, 5.38, 0.0], [1.689, 1.382, 37.133]], "species": ["Rh", "Rh", "Rh", "Rh", "Rh", "Rh", "Sc", "Sc", "Sc", "Rh", "Rh", "Rh", "Al", "Al", "Al", "Al", "Al", "N", "N", "N", "N", "N", "Al", "Al", "Al", "Al", "Al", "N", "N", "N", "N", "N", "Al", "Al", "Al", "Al", "Al", "N", "N", "N", "N", "N", "Al", "Al", "Al", "Al", "Al", "N", "N", "N", "N", "N", "Al", "Al", "Al", "Al", "Al", "N", "N", "N", "N", "N", "Al", "Al", "Al", "Al", "Al", "N", "N", "N", "N", "N", "Al", "Al", "Al", "Al", "Al", "N", "N", "N", "N", "N", "Al", "Al", "Al", "Al", "Al", "N", "N", "N", "N", "N", "Al", "Al", "Al", "Al", "Al", "N", "N", "N", "N", "N", "Sc", "Sc", "Sc", "Sc", "Rh", "Rh", "Rh", "Rh", "Rh", "Rh", "Rh", "Sc", "Sc", "Sc", "Rh", "Rh", "Rh", "Rh", "Rh", "Rh", "Rh", "Rh", "Rh", "Sc", "Sc", "Sc", "Rh", "Rh", "Rh"], "cartesian_positions_angstrom": [[-1.598, 2.964, -14.853], [-2.895, 5.21, -14.854], [-0.23, 0.767, -14.813], [2.101, 2.113, -14.81], [0.758, 4.328, -14.813], [-0.531, 6.57, -14.815], [-1.153, 4.72, -12.927], [-4.646, 5.739, -12.827], [2.635, 3.873, -12.829], [-2.281, 7.013, -12.689], [0.26, 2.591, -12.686], [-3.498, 3.367, -12.558], [4.571, 2.638, -10.338], [1.465, 2.64, -10.336], [-1.51, 2.737, -10.286], [-3.044, 5.388, -10.286], [0.089, 5.429, -10.203], [3.039, 3.599, -9.753], [-4.682, 6.211, -9.755], [-1.517, 6.261, -9.63], [0.007, 3.623, -9.627], [-3.038, 3.623, -9.613], [3.089, 3.588, -7.791], [-4.666, 6.261, -7.792], [0.002, 3.59, -7.724], [-1.548, 6.276, -7.725], [-3.089, 3.595, -7.703], [4.648, 2.7, -7.198], [1.557, 2.673, -7.198], [-1.546, 2.678, -7.167], [-3.112, 5.39, -7.168], [0.009, 5.384, -7.156], [-3.11, 5.386, -5.26], [-1.549, 2.682, -5.259], [0.002, 5.38, -5.252], [-0.003, 0.006, -5.277], [1.558, 2.683, -5.276], [1.548, 0.896, -4.685], [-3.101, 3.588, -4.684], [-1.554, 6.28, -4.688], [3.104, 3.581, -4.685], [0.004, 3.583, -4.688], [1.553, 0.897, -2.781], [-3.106, 3.586, -2.781], [-1.553, 6.276, -2.781], [3.106, 3.586, -2.781], [0.0, 3.586, -2.781], [-3.106, 5.38, -2.193], [-1.553, 2.69, -2.193], [0.0, 5.38, -2.193], [0.0, 0.0, -2.193], [1.553, 2.69, -2.193], [-3.106, 5.38, -0.294], [-1.553, 2.69, -0.294], [0.0, 5.38, -0.294], [0.0, 0.0, -0.294], [1.553, 2.69, -0.294], [1.553, 0.897, 0.294], [-3.106, 3.586, 0.294], [-1.553, 6.276, 0.294], [3.106, 3.586, 0.294], [0.0, 3.586, 0.294], [1.553, 0.897, 2.193], [-3.106, 3.586, 2.193], [-1.553, 6.276, 2.193], [3.106, 3.586, 2.193], [0.0, 3.586, 2.193], [-3.106, 5.38, 2.781], [-1.553, 2.69, 2.781], [0.0, 5.38, 2.781], [0.0, 0.0, 2.781], [1.553, 2.69, 2.781], [-3.104, 5.379, 4.663], [-1.553, 2.691, 4.663], [-0.001, 5.38, 4.668], [0.001, -0.0, 4.662], [1.555, 2.689, 4.663], [1.554, 0.893, 5.288], [-3.107, 3.587, 5.291], [-1.557, 6.278, 5.294], [3.107, 3.587, 5.284], [0.001, 3.583, 5.287], [3.11, 3.592, 7.15], [0.002, 3.581, 7.157], [-4.65, 6.271, 7.156], [-3.115, 3.586, 7.165], [-1.561, 6.281, 7.167], [-0.014, 5.372, 7.781], [1.571, 2.681, 7.785], [-1.558, 2.69, 7.793], [0.002, 0.016, 7.806], [-3.106, 5.375, 7.817], [-0.056, 5.344, 9.64], [1.589, 2.668, 9.637], [-1.561, 2.726, 9.65], [0.008, 0.059, 9.666], [-3.083, 5.365, 9.69], [0.044, 3.545, 10.3], [-1.552, 6.349, 10.33], [-3.172, 3.535, 10.333], [3.103, 3.619, 10.411], [-4.636, 6.279, 10.421], [1.557, 4.514, 11.983], [-4.584, 4.44, 12.003], [-0.134, 2.086, 12.126], [-3.062, 7.131, 12.122], [-1.684, 4.818, 12.134], [-2.162, 3.037, 13.973], [0.134, 4.369, 14.053], [1.437, 2.126, 14.078], [3.728, 3.438, 14.109], [-1.2, 6.609, 14.142], [-3.498, 5.274, 14.149], [0.65, 6.155, 16.206], [-0.394, 2.588, 16.184], [-2.986, 7.058, 16.237], [-1.684, 4.81, 16.183], [1.932, 3.941, 16.106], [-5.31, 5.708, 16.13], [-2.204, 3.013, 18.224], [1.42, 2.13, 18.23], [-1.17, 6.61, 18.231], [-3.506, 5.261, 18.226], [0.131, 4.363, 18.229], [3.754, 3.479, 18.225], [0.63, 6.156, 20.267], [-0.386, 2.575, 20.264], [-2.978, 7.068, 20.26], [-1.707, 4.805, 20.261], [1.947, 3.931, 20.285], [-5.295, 5.719, 20.279]]}, "structure_relaxed_in_r2scan": {"lattice_angstrom": [[4.659, 2.69, 0.0], [-6.212, 5.38, 0.0], [1.675, 1.41, 37.189]], "species": ["Rh", "Rh", "Rh", "Rh", "Rh", "Rh", "Sc", "Sc", "Sc", "Rh", "Rh", "Rh", "Al", "Al", "Al", "Al", "Al", "N", "N", "N", "N", "N", "Al", "Al", "Al", "Al", "Al", "N", "N", "N", "N", "N", "Al", "Al", "Al", "Al", "Al", "N", "N", "N", "N", "N", "Al", "Al", "Al", "Al", "Al", "N", "N", "N", "N", "N", "Al", "Al", "Al", "Al", "Al", "N", "N", "N", "N", "N", "Al", "Al", "Al", "Al", "Al", "N", "N", "N", "N", "N", "Al", "Al", "Al", "Al", "Al", "N", "N", "N", "N", "N", "Al", "Al", "Al", "Al", "Al", "N", "N", "N", "N", "N", "Al", "Al", "Al", "Al", "Al", "N", "N", "N", "N", "N", "Sc", "Sc", "Sc", "Sc", "Rh", "Rh", "Rh", "Rh", "Rh", "Rh", "Rh", "Sc", "Sc", "Sc", "Rh", "Rh", "Rh", "Rh", "Rh", "Rh", "Rh", "Rh", "Rh", "Sc", "Sc", "Sc", "Rh", "Rh", "Rh"], "cartesian_positions_angstrom": [[-1.558, 2.995, -14.908], [-2.869, 5.244, -14.914], [-0.193, 0.799, -14.846], [2.133, 2.15, -14.84], [0.794, 4.367, -14.878], [-0.503, 6.6, -14.887], [-1.174, 4.723, -12.978], [-4.581, 5.796, -12.853], [2.693, 3.916, -12.852], [-2.199, 7.055, -12.75], [0.315, 2.657, -12.741], [-3.522, 3.372, -12.642], [4.584, 2.624, -10.368], [1.458, 2.66, -10.365], [-1.522, 2.75, -10.286], [-3.045, 5.374, -10.286], [0.103, 5.438, -10.252], [3.054, 3.595, -9.758], [-4.68, 6.228, -9.758], [-1.515, 6.255, -9.63], [0.004, 3.632, -9.624], [-3.044, 3.621, -9.58], [3.089, 3.586, -7.822], [-4.667, 6.262, -7.821], [-0.001, 3.594, -7.748], [-1.548, 6.271, -7.751], [-3.094, 3.592, -7.714], [4.648, 2.699, -7.197], [1.556, 2.675, -7.195], [-1.546, 2.673, -7.158], [-3.116, 5.393, -7.159], [0.004, 5.383, -7.14], [-3.112, 5.388, -5.27], [-1.549, 2.68, -5.27], [-0.001, 5.379, -5.258], [-0.005, 0.006, -5.292], [1.556, 2.682, -5.291], [1.545, 0.895, -4.675], [-3.102, 3.589, -4.673], [-1.555, 6.283, -4.674], [3.102, 3.58, -4.674], [0.005, 3.581, -4.675], [1.553, 0.897, -2.781], [-3.106, 3.586, -2.781], [-1.553, 6.276, -2.781], [3.106, 3.586, -2.781], [0.0, 3.586, -2.781], [-3.106, 5.38, -2.193], [-1.553, 2.69, -2.193], [0.0, 5.38, -2.193], [0.0, 0.0, -2.193], [1.553, 2.69, -2.193], [-3.106, 5.38, -0.294], [-1.553, 2.69, -0.294], [0.0, 5.38, -0.294], [0.0, 0.0, -0.294], [1.553, 2.69, -0.294], [1.553, 0.897, 0.294], [-3.106, 3.586, 0.294], [-1.553, 6.276, 0.294], [3.106, 3.586, 0.294], [0.0, 3.586, 0.294], [1.553, 0.897, 2.193], [-3.106, 3.586, 2.193], [-1.553, 6.276, 2.193], [3.106, 3.586, 2.193], [0.0, 3.586, 2.193], [-3.106, 5.38, 2.781], [-1.553, 2.69, 2.781], [0.0, 5.38, 2.781], [0.0, 0.0, 2.781], [1.553, 2.69, 2.781], [-3.106, 5.375, 4.674], [-1.555, 2.688, 4.675], [-0.003, 5.376, 4.679], [-0.001, -0.005, 4.672], [1.552, 2.685, 4.673], [1.552, 0.89, 5.274], [-3.109, 3.583, 5.279], [-1.558, 6.275, 5.283], [3.106, 3.582, 5.27], [0.001, 3.579, 5.275], [3.11, 3.583, 7.158], [0.001, 3.574, 7.169], [-4.652, 6.265, 7.164], [-3.12, 3.578, 7.176], [-1.562, 6.275, 7.181], [-0.018, 5.363, 7.759], [1.569, 2.675, 7.759], [-1.56, 2.681, 7.757], [0.002, 0.01, 7.782], [-3.111, 5.369, 7.786], [-0.05, 5.342, 9.654], [1.587, 2.665, 9.64], [-1.572, 2.708, 9.638], [0.015, 0.05, 9.675], [-3.091, 5.359, 9.688], [0.029, 3.532, 10.246], [-1.558, 6.335, 10.267], [-3.162, 3.53, 10.264], [3.1, 3.613, 10.352], [-4.632, 6.276, 10.369], [1.578, 4.502, 12.046], [-4.48, 4.439, 12.077], [-0.142, 2.136, 12.123], [-3.028, 7.163, 12.135], [-1.596, 4.944, 12.077], [-2.186, 3.104, 13.927], [0.084, 4.4, 14.054], [1.452, 2.189, 14.027], [3.748, 3.5, 14.068], [-1.165, 6.684, 14.178], [-3.461, 5.365, 14.182], [0.659, 6.216, 16.184], [-0.375, 2.633, 16.165], [-2.97, 7.148, 16.23], [-1.673, 4.878, 16.224], [1.939, 4.018, 16.078], [-5.283, 5.778, 16.153], [-2.196, 3.07, 18.232], [1.443, 2.203, 18.235], [-1.16, 6.68, 18.24], [-3.49, 5.331, 18.22], [0.144, 4.419, 18.232], [3.768, 3.548, 18.225], [0.636, 6.211, 20.269], [-0.356, 2.632, 20.285], [-2.961, 7.13, 20.276], [-1.698, 4.853, 20.256], [1.973, 3.993, 20.274], [-5.282, 5.778, 20.258]]}}], "notes_on_the_results": {"notes": ["the search could add or remove atoms at the chemical potentials given, as if from a reservoir, and the interface energy includes what that gained; had the two crystals been their only source, with pure elements left over, the same cells would give 2.46 J/m², or less if those elements reacted in turn"]}, "run_times": ["structure search with the learned potential PET-MAD, 2 runs (77 to 131 atoms): 261 to 779 s each on 16 vCPUs (AMD EPYC, Intel Xeon).", "r²SCAN relaxation in our DFT code, 2 runs (77 to 131 atoms): 159 to 192 s each on 16 vCPUs (Intel Xeon).", "r²SCAN single point in our DFT code (77 atoms): 250 s on 16 vCPUs (Intel Xeon).", "r²SCAN single point in our DFT code (131 atoms): 205 s on 16 vCPUs (Intel Xeon)."]}